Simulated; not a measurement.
{"material": "amorphous SiO₂/largely crystalline HfO₂ with an oxide layer of 75% Pa and 25% V", "family": "dipole layers between amorphous silica and largely crystalline hafnia", "design": {"dopant": "V", "codopant": "Pa", "share": 75}, "added_cations_1e14_per_cm2": {"Pa": 5.44, "V": 1.81}, "method": "Learned potentials made this structure. NEP89 quenched the two films, and PET-MAD relaxed them, and then, with every mass set to 25 u, melted the middle of the stack at 5000 K, held it at 3200 K for 4.5 ps, cooled it to 1400 K in 9 ps and then to 100 K, and relaxed it. r²SCAN at 500 eV (PAW, Γ point, dipole correction) then relaxed it for up to 12 steps, towards 0.12 eV/Å. Atoms tagged 0 stayed where the potentials put them, and those tagged 2 moved as one body. The undoped stacks' and crystalline oxides' values were calculated beforehand in the DFT code, with the same PAW files. A threshold shift is the vacuum step of a blank, which is the same stack with a layer of HfO₂, less this stack's.", "check_against_measurements": "This method missed its check: for six elements, differences between mean shifts were 0.32 V off, where 0.25 was allowed and predicting no change gives 0.44. That supports a large change's direction, and not its size. The other quantities are unchecked. No measured shift was compared for Pa. No measured shift was compared for V.", "limits": "There is no silicon channel, gate metal or fixed charge, and the layer was put at the interface by hand. The potentials have no explicit long-range electrostatics. PET-MAD's energies favour large dipoles more than r²SCAN's do, so it probably exaggerates differences between layers. The slab's free faces can set its gap. The melt's height is fixed by an assumed volume for each oxide, which the added thickness mostly repeats.", "note": "This is one small glass. Its step scatters from glass to glass by 0.6 to 1.2 V, depending on the layer, so only the mean of many is a prediction. A state's shares are as the DFT code divides it among the atoms, and another division would give other shares.", "zero_of_the_shifts": "The blank only adds HfO₂ to HfO₂, which should shift nothing, yet its vacuum step lies 0.26 ± 0.05 V from that of the stack with no layer, for an unknown cause. So the zero of these shifts is unsure by about that much, and those from the blank were mostly more negative than the measured ones.", "threshold_shift_of_all_cells_V": {"mean": -0.267, "standard_error": 0.06, "cells": 127, "mean_from_the_stack_with_no_layer": -0.001}, "r2SCAN": {"vacuum_step_hafnia_less_silica_eV": -1.784, "slab_gap_eV": 2.323, "highest_filled_state_shares": {"O": 0.95, "Si": 0.0, "Hf": 0.04, "Pa": 0.0, "V": 0.0}, "lowest_empty_state_shares": {"O": 0.23, "Si": 0.0, "Hf": 0.02, "Pa": 0.07, "V": 0.68}, "threshold_shift_V": 0.361, "largest_force_left_eV_per_angstrom": 0.112, "dopants": {"Pa": {"effective_coordination_number": 5.59, "oxygen_bond_angstrom": 2.187, "share_of_its_oxygens_on_Si": 0.21, "share_of_its_oxygens_on_Hf": 0.66}, "V": {"effective_coordination_number": 4.11, "oxygen_bond_angstrom": 1.746, "share_of_its_oxygens_on_Si": 0.0, "share_of_its_oxygens_on_Hf": 0.56}}, "Si_O_Si_bridges": 42, "oxygens_on_one_Si": 12, "O_O_bonds": 0}, "structure_from_the_learned_potentials": {"cell_angstrom": [10.5, 10.5, 30.0], "elements": "O O Si O O O O O O Si Si O Si Si Si O O O Si O O O Si O O O Si Si O O Si O O O Si O Si O O Si O O O O O Si O Si O Si Si O O Si Si Si O O O O O Si O O O O Si Si O O O O Hf Hf O Hf O O Hf O Hf O O Hf Hf O Hf O Hf O O O O O O Hf O O O O O Hf O Hf O O Hf Hf O O Hf O O O O O O O O O Hf O O O O Hf O O Hf Hf Hf O O Hf O Hf Hf O O O O O Hf O Pa O V O O O O O O O O O O Pa O Pa O V Pa Pa O O O O O O O Pa", "tags": "1000010001111101010001000001111010010001110111011001110010010001001010101112121211112221212222111111221111212121222121221211221211112222222211221111111111111111111111111111", "positions_angstrom": [[5.16, 4.172, 10.195], [2.27, 1.735, 8.432], [4.449, 5.534, 6.234], [8.019, 7.15, 5.242], [8.524, 3.012, 6.466], [10.227, 2.098, 10.628], [5.318, 6.712, 5.494], [0.569, 9.319, 8.682], [6.514, 10.289, 7.732], [2.82, 0.787, 9.624], [3.343, 6.79, 14.563], [5.83, 8.49, 9.768], [6.8, 0.242, 13.041], [0.727, 1.379, 11.659], [6.81, 8.898, 8.55], [8.11, 10.025, 13.724], [5.598, 1.404, 5.869], [8.328, 9.058, 9.172], [6.651, 0.181, 6.134], [6.735, 7.722, 7.44], [9.37, 0.597, 7.885], [1.436, 2.564, 12.476], [8.494, 4.187, 7.579], [1.124, 5.967, 8.357], [9.398, 8.479, 6.933], [2.342, 7.92, 7.211], [1.857, 1.486, 6.844], [9.677, 3.554, 10.217], [3.89, 1.796, 10.322], [0.22, 1.948, 15.588], [7.636, 3.257, 12.327], [7.057, 4.287, 8.279], [1.267, 8.531, 12.574], [2.818, 5.676, 6.14], [5.484, 4.293, 8.624], [3.835, 3.381, 12.365], [4.62, 2.615, 6.367], [8.17, 0.663, 5.697], [8.886, 5.684, 7.163], [5.444, 8.501, 11.362], [7.267, 7.604, 15.151], [7.018, 1.749, 12.466], [1.88, 10.378, 6.612], [8.99, 3.175, 13.268], [8.194, 3.666, 10.857], [1.48, 5.441, 9.89], [4.791, 5.529, 7.83], [2.791, 2.6, 13.368], [9.922, 7.545, 14.676], [1.972, 9.331, 7.846], [1.638, 6.504, 6.891], [5.804, 0.21, 14.347], [10.483, 0.45, 12.758], [2.454, 7.626, 11.934], [9.27, 1.555, 6.562], [6.573, 7.714, 5.82], [1.951, 6.79, 10.641], [0.367, 1.914, 6.285], [4.869, 4.063, 5.634], [8.532, 5.836, 18.973], [4.868, 2.918, 7.968], [9.285, 6.987, 6.28], [3.149, 9.836, 8.838], [0.131, 4.827, 10.572], [9.59, 3.572, 8.607], [6.321, 9.27, 5.347], [3.829, 3.392, 10.746], [9.541, 9.507, 8.189], [1.739, 0.466, 10.784], [3.066, 2.214, 6.047], [2.602, 4.253, 10.054], [0.346, 6.641, 5.889], [1.055, 1.908, 19.78], [4.979, 10.246, 20.549], [5.813, 2.954, 17.955], [3.231, 0.817, 23.221], [6.281, 5.778, 17.08], [8.481, 9.909, 22.742], [1.738, 4.188, 16.315], [6.73, 7.504, 24.756], [3.961, 10.337, 15.115], [10.427, 0.812, 21.102], [10.113, 5.942, 21.109], [6.432, 6.147, 13.826], [10.231, 6.065, 23.232], [3.227, 4.691, 24.706], [8.484, 3.4, 24.329], [3.676, 8.591, 20.617], [4.982, 8.652, 24.326], [3.733, 4.264, 17.14], [1.482, 7.181, 22.94], [4.98, 1.936, 22.935], [4.982, 7.183, 22.938], [3.229, 9.941, 24.689], [6.097, 8.486, 20.003], [8.575, 4.563, 20.498], [1.603, 10.44, 18.954], [6.664, 4.413, 12.855], [1.503, 5.438, 18.127], [1.646, 2.44, 17.724], [10.23, 7.503, 24.755], [3.231, 6.064, 23.232], [3.913, 7.156, 17.75], [3.81, 2.294, 18.035], [2.251, 6.216, 15.677], [10.4, 3.579, 20.172], [6.73, 6.067, 23.229], [0.564, 0.622, 17.039], [10.235, 2.25, 24.749], [6.914, 6.181, 21.053], [8.481, 8.655, 24.327], [4.588, 0.828, 19.031], [8.486, 4.659, 22.749], [1.485, 1.935, 22.93], [1.477, 9.907, 22.742], [6.74, 0.582, 21.119], [6.733, 9.947, 24.698], [7.426, 0.569, 18.42], [4.986, 9.908, 22.743], [10.236, 4.693, 24.706], [1.818, 9.396, 20.657], [3.231, 2.247, 24.756], [7.714, 8.122, 17.727], [7.875, 2.768, 19.826], [4.977, 4.657, 22.75], [4.98, 3.4, 24.33], [10.351, 4.754, 15.929], [6.732, 4.694, 24.7], [8.563, 0.57, 20.162], [4.967, 6.9, 20.642], [7.944, 7.687, 19.655], [8.462, 3.587, 17.425], [8.48, 7.184, 22.938], [10.233, 0.816, 23.222], [6.731, 2.253, 24.752], [1.481, 8.651, 24.327], [6.731, 0.818, 23.224], [3.234, 7.501, 24.758], [10.23, 9.945, 24.697], [8.482, 1.935, 22.936], [9.927, 1.269, 18.61], [3.063, 0.538, 21.128], [1.484, 3.4, 24.328], [1.481, 4.656, 22.747], [7.252, 9.829, 16.194], [3.498, 8.382, 14.811], [7.357, 2.352, 17.992], [7.837, 5.072, 15.07], [10.282, 7.54, 17.354], [3.596, 1.213, 16.473], [9.401, 10.102, 16.145], [2.85, 6.511, 13.054], [6.063, 9.91, 11.876], [9.111, 9.16, 20.045], [2.581, 3.285, 19.906], [3.811, 8.461, 11.528], [5.005, 5.384, 19.34], [1.477, 5.167, 20.267], [1.533, 9.56, 16.18], [8.983, 3.129, 15.329], [6.08, 7.307, 12.258], [4.773, 5.626, 17.668], [8.616, 6.463, 16.48], [1.784, 7.622, 17.462], [7.462, 1.696, 16.179], [3.172, 1.07, 13.748], [4.735, 5.998, 14.771], [3.202, 6.06, 21.162], [5.361, 9.608, 16.584], [2.512, 3.508, 14.675], [1.432, 7.674, 19.622], [10.36, 9.318, 14.027]]}, "structure_after_r2SCAN": {"cell_angstrom": [10.5, 10.5, 30.0], "elements": "O O Si O O O O O O Si Si O Si Si Si O O O Si O O O Si O O O Si Si O O Si O O O Si O Si O O Si O O O O O Si O Si O Si Si O O Si Si Si O O O O O Si O O O O Si Si O O O O Hf Hf O Hf O O Hf O Hf O O Hf Hf O Hf O Hf O O O O O O Hf O O O O O Hf O Hf O O Hf Hf O O Hf O O O O O O O O O Hf O O O O Hf O O Hf Hf Hf O O Hf O Hf Hf O O O O O Hf O Pa O V O O O O O O O O O O Pa O Pa O V Pa Pa O O O O O O O Pa", "tags": "1000010001111101010001000001111010010001110111011001110010010001001010101112121211112221212222111111221111212121222121221211221211112222222211221111111111111111111111111111", "positions_angstrom": [[5.189, 4.198, 10.194], [2.27, 1.735, 8.432], [4.449, 5.534, 6.234], [8.019, 7.15, 5.242], [8.524, 3.012, 6.466], [10.288, 2.187, 10.658], [5.318, 6.712, 5.494], [0.569, 9.319, 8.682], [6.514, 10.289, 7.732], [2.849, 0.799, 9.611], [3.472, 6.897, 14.534], [5.846, 8.511, 9.779], [6.851, 0.328, 13.03], [0.825, 1.5, 11.661], [6.81, 8.898, 8.55], [8.193, 10.168, 13.735], [5.598, 1.404, 5.869], [8.33, 9.055, 9.175], [6.651, 0.181, 6.134], [6.735, 7.722, 7.44], [9.37, 0.597, 7.885], [1.555, 2.671, 12.478], [8.494, 4.187, 7.579], [1.124, 5.967, 8.357], [9.398, 8.479, 6.933], [2.342, 7.92, 7.211], [1.857, 1.486, 6.844], [9.701, 3.617, 10.209], [3.918, 1.816, 10.304], [0.57, 2.443, 15.701], [7.654, 3.311, 12.3], [7.057, 4.287, 8.279], [1.368, 8.599, 12.582], [2.818, 5.676, 6.14], [5.484, 4.293, 8.624], [3.956, 3.421, 12.34], [4.62, 2.615, 6.367], [8.17, 0.663, 5.697], [8.886, 5.684, 7.163], [5.492, 8.546, 11.366], [7.436, 7.705, 15.076], [7.029, 1.808, 12.387], [1.88, 10.378, 6.612], [9.014, 3.188, 13.234], [8.219, 3.738, 10.846], [1.512, 5.475, 9.888], [4.791, 5.529, 7.83], [2.913, 2.723, 13.381], [10.038, 7.728, 14.712], [1.972, 9.331, 7.846], [1.638, 6.504, 6.891], [5.89, 0.35, 14.358], [10.585, 0.602, 12.796], [2.533, 7.678, 11.91], [9.27, 1.555, 6.562], [6.573, 7.714, 5.82], [1.991, 6.825, 10.644], [0.367, 1.914, 6.285], [4.869, 4.063, 5.634], [8.798, 6.038, 18.854], [4.868, 2.918, 7.968], [9.285, 6.987, 6.28], [3.149, 9.836, 8.838], [0.15, 4.887, 10.57], [9.59, 3.572, 8.607], [6.321, 9.27, 5.347], [3.863, 3.411, 10.727], [9.541, 9.507, 8.189], [1.776, 0.522, 10.798], [3.066, 2.214, 6.047], [2.621, 4.273, 10.061], [0.346, 6.641, 5.889], [1.356, 2.113, 19.771], [5.274, 10.445, 20.453], [6.065, 3.221, 17.928], [3.528, 1.017, 23.123], [6.546, 5.927, 16.968], [8.777, 10.109, 22.644], [1.817, 4.278, 16.271], [7.026, 7.704, 24.658], [4.03, 10.47, 15.19], [10.7, 0.983, 21.026], [10.4, 6.154, 21.008], [6.54, 6.216, 13.818], [10.527, 6.265, 23.134], [3.523, 4.891, 24.608], [8.781, 3.6, 24.231], [3.969, 8.79, 20.518], [5.279, 8.852, 24.228], [3.943, 4.437, 17.027], [1.779, 7.381, 22.842], [5.276, 2.136, 22.838], [5.278, 7.383, 22.84], [3.525, 10.141, 24.591], [6.382, 8.686, 19.89], [8.879, 4.792, 20.415], [1.842, 10.575, 18.85], [6.702, 4.467, 12.861], [1.741, 5.606, 18.06], [1.898, 2.647, 17.782], [10.526, 7.703, 24.657], [3.528, 6.264, 23.134], [4.118, 7.343, 17.48], [4.056, 2.555, 18.033], [2.337, 6.362, 15.611], [10.715, 3.788, 20.136], [7.026, 6.267, 23.131], [0.871, 0.888, 16.986], [10.531, 2.45, 24.651], [7.204, 6.37, 20.94], [8.778, 8.855, 24.229], [4.902, 1.104, 18.992], [8.782, 4.859, 22.651], [1.782, 2.135, 22.832], [1.773, 10.106, 22.644], [7.034, 0.78, 21.016], [7.03, 10.147, 24.6], [7.706, 0.778, 18.31], [5.283, 10.108, 22.645], [10.532, 4.893, 24.609], [2.105, 9.566, 20.558], [3.527, 2.447, 24.658], [7.995, 8.359, 17.586], [8.151, 2.984, 19.731], [5.273, 4.857, 22.652], [5.277, 3.6, 24.233], [10.46, 5.007, 15.881], [7.028, 4.894, 24.602], [8.861, 0.754, 20.069], [5.255, 7.102, 20.554], [8.211, 7.89, 19.511], [8.675, 3.799, 17.333], [8.776, 7.384, 22.84], [10.529, 1.016, 23.124], [7.027, 2.453, 24.654], [1.778, 8.85, 24.229], [7.027, 1.018, 23.126], [3.53, 7.701, 24.66], [10.527, 10.145, 24.599], [8.779, 2.135, 22.838], [10.209, 1.473, 18.56], [3.314, 0.734, 21.013], [1.78, 3.599, 24.23], [1.778, 4.855, 22.649], [7.438, 10.118, 16.138], [3.666, 8.483, 14.796], [7.588, 2.58, 17.972], [8.052, 5.195, 14.941], [10.551, 7.722, 17.294], [3.69, 1.377, 16.535], [9.672, 10.493, 16.011], [2.986, 6.586, 13.031], [6.132, 9.937, 11.904], [9.38, 9.348, 19.928], [2.89, 3.499, 19.865], [3.865, 8.537, 11.509], [5.179, 5.682, 19.168], [1.784, 5.41, 20.168], [1.778, 9.83, 15.992], [9.14, 3.305, 15.275], [6.129, 7.35, 12.259], [4.986, 5.819, 17.468], [8.794, 6.65, 16.351], [2.005, 7.819, 17.326], [7.616, 1.928, 16.108], [3.26, 1.198, 13.815], [4.858, 6.102, 14.812], [3.504, 6.256, 21.085], [5.575, 9.855, 16.608], [2.7, 3.71, 14.631], [1.779, 7.798, 19.526], [10.511, 9.476, 14.006]]}, "run_times": ["melt and quench of 2 cells with the learned potential PET-MAD, 64 runs (172 atoms): 1,989 to 6,439 s each on 4 vCPUs (AMD EPYC, Intel Xeon).", "r²SCAN relaxation, 128 runs (172 atoms): 423 to 2,079 s each on 16 vCPUs (AMD EPYC, Intel Xeon).", "HSE06 single point, 4 runs (172 atoms): 623 to 1,666 s each on 16 vCPUs (AMD EPYC, Intel Xeon)."]}